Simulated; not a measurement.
{"formula": "GaTe", "space_group": "C2/m", "property": "the optical frequencies, with the atoms that move in each", "method": {"name": "lattice dynamics at Γ, starting from the crystal as relaxed in revPBE+D3", "program": "our DFT code", "run_in": "revPBE+D3", "as_run": ["Our DFT code calculated the vibrations at Γ by perturbation theory in revPBE+D3, for the relaxed crystal."], "in_general": "The harmonic frequencies at the zone centre of the primitive cell are calculated in the ground state's own method and magnetic order, for a metal or an insulator. They leave out the longitudinal shift, anharmonicity and the rest of the zone, so they can't show that a crystal is stable. Against 15 or more crystals' measurements, r²SCAN's and HSE06's highest frequency was typically 2 or 3% off, more if soft. Our DFT code gives the force constants, or VASP the forces on displaced atoms, from which our own scripts take them. The scripts impose the crystal's symmetry and the acoustic sum rule, and find the modes."}, "notes": ["Our DFT code calculated the vibrations at Γ by perturbation theory in revPBE+D3, for the relaxed crystal."], "structure": {"cell": {"a": 16.883, "b": 4.087, "c": 10.249, "beta": 102}, "sites": [["Ga", "4i", 0.0638, 0, 0.0823], ["Ga", "4i", 0.256, 0, 0.7019], ["Ga", "4i", 0.3637, 0, 0.577], ["Te", "4i", 0.0369, 0, 0.3325], ["Te", "4i", 0.3475, 0, 0.3143], ["Te", "4i", 0.3395, 0, 0.9537]], "relaxed_in": "revPBE+D3", "starting_structure": "a measured one from the Crystallography Open Database"}, "values": {"lowest_optical_vibration_at_Γ_in_cm⁻¹": 38, "highest_vibration_at_Γ_without_the_longitudinal_shift_in_cm⁻¹": 282}, "notes_on_the_results": {"notes": ["Optical vibrations at Γ in cm⁻¹, each with the element that has the largest share of its kinetic energy: 38 (62% Te), 40 (64% Te), 41 (61% Te), 47 (64% Te), 51 (71% Te), 55 (60% Te), 61 (63% Te), 64 (58% Te), 65 (59% Te), 76 (67% Te), 84 (53% Te), 92 (79% Te), 110 (94% Te), 116 (96% Te), 118 (92% Te), 141 (55% Te), 153 (58% Te), 158 (56% Ga), 166 (62% Ga), 168 (61% Ga), 170 (61% Ga), 172 (63% Ga), 176 (63% Ga), 178 (63% Ga), 181 (68% Ga), 194 (71% Ga), 204 (71% Ga), 207 (74% Ga), 210 (73% Ga), 214 (77% Ga), 264 (96% Ga), 274 (95% Ga), 282 (93% Ga). In a polar crystal these are the transverse frequencies.", "Each element's frequency in cm⁻¹, if one of its atoms moved in every primitive cell, all in step, with the other atoms held, as a root mean square over sites and directions: Ga 175 and Te 117. The root mean square of all the frequencies at Γ, with the three acoustic ones as zero, is 149 cm⁻¹."]}, "run_times": {"this_calculation": ["Our DFT code, revPBE+D3 DFPT Γ-point phonons with their ground state, 2 runs (12 atoms): 7.4 min (81 k-points) and 39 min (288 k-points) on 16 vCPUs (Intel Xeon)."]}}